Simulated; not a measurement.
{"property": "XPS core-level shifts at a defect", "host": "monoclinic HfO₂", "formula": "HfO2", "space_group": "P2_1/c", "defect": "Y on a site of Hf next to an interstitial Li", "symbol": "Y_Hf–Li_i(0)", "charge": 0, "series": ["Core-level shifts of Li in monoclinic HfO₂", "Core-level shifts of Y in monoclinic HfO₂", "Core-level shifts of the host's atoms around a guest on a site of Hf next to an interstitial Li in monoclinic HfO₂"], "method": "Every value is calculated by DFT, and not measured, in the plane-wave PAW program VASP 6.6.1. The cell has 144 sites, on a lattice from r²SCAN in our DFT code, with one mean-value k-point, a cutoff of 410 eV and the PAW files Hf_sv_GW, Li_GW, O and Y_sv. The start is the lowest state of this charge in an earlier search of many sites, shapes and spins, in r²SCAN and HSE06. Its relaxation is in the meta-GGA r²SCAN, as a closed shell. That state's bonds, charges and core levels are used to choose at most three atoms, within 5.5 Å of the defect. On that structure, r²SCAN, the screened hybrid HSE06 and the GGA PBEsol give each one's binding energy as the difference of two total energies (ΔSCF), without and with a whole core hole. Its electron leaves the cell, the valence electrons relax, and the atoms and the other core electrons are held. The hole has no spin, and there is no spin–orbit coupling. Such an energy holds a constant of the PAW file, so only its shift is given, from a reference in the same supercell. Our own code aligns each cell with the perfect one by its far atoms' core levels, and takes out the potential of a charged defect's images, as Kumagai and Oba's point charges (Phys. Rev. B 89, 195205) in the crystal's calculated static permittivity. Bader charges are from critic2, with the smooth valence density summed in the whole density's basins, so they can differ from all-electron ones. The warm-ups start from neutral atoms' density, which in a charged cell draws a harmless warning from VASP's mixer (BRMIX).", "definitions": "A positive shift is to a higher binding energy. It's that between two peaks of one sample, with one Fermi level, in the limit of few defects. A defect that moves the Fermi level also moves all the peaks together, which isn't counted. A charged defect's own potential is counted, with no screening by free carriers or by a nearby defect of the other sign. The initial-state part is from the Kohn–Sham core level in the ground state, and the screening part is the rest, which is negative where the electrons screen the hole better than at the reference. The final state is the one that an SCF with a closed shell reached, and there are no satellites, widths or intensities. Few atoms lie beside a dilute defect, so a shift doesn't show that its peak could be seen. A small v is a vacancy.", "lab_check": "This method missed its lab check, whose mark was a mean miss of 25%. On 36 shifts of a host's atom with one or two known bonds changed, r²SCAN's mean miss was 0.63 eV, or 56% of the measured shifts' mean size (59% in HSE06 and 52% in PBEsol). Of the 34 that were measured at 0.3 eV or more, it gave 33 the right sign and 1 almost no shift, but it gave the smaller shift of Si–H in silicon the wrong sign. All are lines of O, C, Si, Ge or As, so no metal's line was checked, and none was measured at a lone defect in a bulk crystal. They are of the same bond at a surface, at an interface or in a film, where its strain, screening and charge differ. Our shift was too large in 13 of the 14 where our defect was charged (mostly O–H), and too small in 15 of the 22 where it was neutral. On 6 shifts between two forms of a guest, mostly in heavily doped or implanted samples, r²SCAN's mean miss was 2.55 eV (89%), with every sign right. Most of that miss is from two shifts in SiO₂ between forms of opposite charge, which it made about 2.5 times too large.", "known_error": "In our tests in r²SCAN, a cell about twice as large moved 35 shifts at 16 charged defects by a mean 0.02 eV (1.5% of their mean size) and at most 0.08, and 12 shifts at 6 neutral ones by a mean 0.04 eV (6%) and at most 0.15, at a deep defect in silicon. A cutoff of 600 eV with harder PAW files for the light elements moved 20 shifts by a mean 0.01 eV (0.7%). Like atoms' core levels in the perfect cells differ by up to 0.04 eV, and mostly by under 0.01, so a shift of under 0.1 eV means little. Searching 61 defects again, with three times the random moves, found a lower state at 7 of their 183 stable charges (4%).", "lines": [{"line": "Li 1s", "atom": "Li1", "which": "the defect's own Li", "neighbours_in_r²SCAN": "5 O at 1.82 to 2.15 Å and 3 Hf at 2.43 to 2.85 Å", "Bader_charge_in_r²SCAN_e": 0.82, "against": "the line of Li_Hf(-3) in the same crystal", "shift_eV": {"r²SCAN": 0.87, "HSE06": 0.82, "PBEsol": 0.72}, "agreement_between_methods": "The three methods agree on the sign. They span 0.15 eV, or 19% of their mean size.", "parts_in_r²SCAN_eV": {"initial_state": 1.6, "screening": -0.73}, "alignment_and_images_included_in_r²SCAN_eV": 0.68, "reference_sites_in_r²SCAN": [{"neighbours": "6 O at 1.94 to 2.52 Å", "Bader_charge_e": 0.89}]}, {"line": "Y 3d", "atom": "Y2", "which": "the defect's own Y", "neighbours_in_r²SCAN": "7 O at 2.16 to 2.38 Å", "Bader_charge_in_r²SCAN_e": 2.23, "against": "the line of Y_Hf(-1) in the same crystal", "shift_eV": {"r²SCAN": 0.32, "HSE06": 0.33, "PBEsol": 0.31}, "agreement_between_methods": "The three methods agree on the sign. They span 0.02 eV, or 6% of their mean size.", "parts_in_r²SCAN_eV": {"initial_state": 0.32, "screening": 0.0}, "alignment_and_images_included_in_r²SCAN_eV": 0.2, "reference_sites_in_r²SCAN": [{"neighbours": "7 O at 2.16 to 2.35 Å", "Bader_charge_e": 2.23}]}, {"line": "O 1s", "atom": "O5", "which": "the O whose bonds the defect changes most, or one of several such, which is on or near a site of its own, 2.0 Å from the nearest part of the defect", "neighbours_in_r²SCAN": "1 Li at 1.97 Å, 3 Hf at 2.17 to 2.27 Å and 1 Y at 2.38 Å", "Bader_charge_in_r²SCAN_e": -1.4, "against": "the line of O on the same kind of site in the perfect crystal", "shift_eV": {"r²SCAN": -0.09, "HSE06": -0.1, "PBEsol": -0.08}, "shift_from_the_mean_line_of_all_its_sites_eV": {"r²SCAN": 0.15, "HSE06": 0.16, "PBEsol": 0.15}, "agreement_between_methods": "The three methods agree that it's within 0.1 eV of zero. They span 0.02 eV.", "parts_in_r²SCAN_eV": {"initial_state": -0.1, "screening": 0.01}, "alignment_and_images_included_in_r²SCAN_eV": -0.03, "reference_sites_in_r²SCAN": [{"is_this_atom's": true, "share": 0.5, "neighbours": "4 Hf at 2.14 to 2.25 Å", "Bader_charge_e": -1.35, "shift_from_the_mean_eV": 0.24}, {"share": 0.5, "neighbours": "3 Hf at 2.04 to 2.14 Å", "Bader_charge_e": -1.29, "shift_from_the_mean_eV": -0.24}]}], "structure_in_r²SCAN": {"shape": "One Li lies between the sites, with 5 O at 1.82 to 2.15 Å and 3 Hf at 2.43 to 2.85 Å. One Y lies on a 7-fold site of Hf, with 7 O at 2.16 to 2.38 Å. Those two atoms are 4.28 Å apart.", "largest_force_eV_per_Å": 0.02, "triplet_above_the_closed_shell_at_this_structure_and_k_point_eV": 4.7, "nearest_and_most_shifted_atoms": {"columns": "atom, x, y and z (Å from the defect's middle), Bader charge (e), and initial-state shift (eV; Hf 4f, Li 1s, O 1s and Y 3d) from its own site in the perfect crystal, or for one of the defect's own atoms from its reference", "rows": ["Li1 -1.731 -1.065 0.675 +0.82 +1.60", "Y2 1.731 1.065 -0.675 +2.23 +0.32", "O3 -2.667 0.383 1.266 -1.34 +0.20", "O4 -2.083 -2.132 2.179 -1.35 +0.17", "O5 0.012 -0.194 0.378 -1.40 -0.10", "O6 -2.173 -0.507 -1.319 -1.33 +0.08", "O7 -1.645 -2.958 -0.340 -1.33 +0.13", "O8 3.577 2.142 -0.351 -1.31 -0.34", "O9 2.915 -0.599 -1.420 -1.31 -0.41", "O10 1.021 2.584 -2.158 -1.36 -0.25", "O11 2.494 0.369 1.331 -1.30 -0.23", "O12 0.582 2.658 0.575 -1.35 -0.09", "O13 0.572 -0.062 -2.390 -1.36 -0.05", "Hf14 -0.338 -1.590 -1.240 +2.60 +0.02", "Hf15 -3.929 -1.117 2.025 +2.62 +0.12", "Hf16 -0.908 1.520 1.539 +2.63 +0.02", "O17 1.150 -2.733 -2.148 -1.35 +0.16", "O18 -4.885 -2.667 3.160 -1.35 +0.16"]}, "references": {"Li_Hf(-3)": "One Li lies on a 7-fold site of Hf, with 6 O at 1.94 to 2.52 Å.", "Y_Hf(-1)": "One Y lies on a 7-fold site of Hf, with 7 O at 2.16 to 2.35 Å."}, "primitive_cell_Å": ["5.1136 0.0000 -0.0068", "0.0000 5.1816 0.0000", "-0.8647 0.0000 5.2237"], "supercell_matrix": [[-1, 2, -1], [1, 2, 1], [2, -1, -1]], "nearest_image_Å": 12.4}, "run_times": ["r²SCAN relaxation in VASP, with core levels and a triplet's single point, 3 runs (144 to 145 atoms): 683 to 1,132 s each on 16 vCPUs (AMD EPYC).", "r²SCAN relaxation of the perfect cell in VASP, with core levels and Bader charges (144 atoms): 341 s on 16 vCPUs (AMD EPYC).", "r²SCAN single point in VASP, and its Bader charges in critic2, 4 runs (144 to 145 atoms): 230 to 274 s each on 16 vCPUs (AMD EPYC, Intel Xeon).", "r²SCAN single points without a core hole and with each, in VASP, from a semilocal warm-up, 4 runs (144 to 145 atoms): 554 to 1,095 s each on 16 vCPUs (AMD EPYC, Intel Xeon).", "HSE06 single point without a core hole, in VASP, from a semilocal warm-up, 4 runs (144 to 145 atoms): 1,096 to 1,991 s each on 16 vCPUs (AMD EPYC, Intel Xeon).", "HSE06 single point with a core hole, in VASP, from a semilocal warm-up, 7 runs (144 to 145 atoms): 1,099 to 1,792 s each on 16 vCPUs (AMD EPYC, Intel Xeon).", "PBEsol single points without a core hole and with each, in VASP, from a semilocal warm-up, 4 runs (144 to 145 atoms): 310 to 993 s each on 16 vCPUs (AMD EPYC).", "PBEsol single point without a core hole, in VASP, from a semilocal warm-up (144 atoms): 222 s on 16 vCPUs (AMD EPYC)."]}